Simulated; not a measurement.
{"formula": "Ga4SnO7", "space_group": "Pmn2_1", "property": "quasiparticle band gap", "method": {"name": "G₀W₀ from r²SCAN, without phonons or spin–orbit coupling, but for the values that name the coupling", "program": "dft", "known_error": "In our tests on 25 oxides such as SnO₂, CaO and LaAlO₃, G₀W₀ from r²SCAN missed 12 measured band gaps by 0.4 eV on average, either way, and lay 0.3 above 13 edges of absorption."}, "notes": ["For the gap with spin–orbit coupling, each band edge is moved as the coupling moves it in r²SCAN.", "Excitons absorb light below this gap: by some tens of meV in a covalent semiconductor, by up to several tenths of an eV in an oxide, and by 1 to 4 eV where molecular ions or separate groups, such as NO₂⁻ or VO₄³⁻, hold them.", "The DFT code gives the quasiparticle levels, and our own scripts extrapolate them in plane waves and k-points and interpolate them onto a denser mesh of k-points.", "Coordinates of k are in the reciprocal axes of the conventional cell."], "values": {"band_gap_eV": 4.89, "gap_type": "indirect", "valence_top_at": "zone-boundary point k = (0, 0.5, 0)", "conduction_bottom_at": "Γ", "least_direct_gap_eV": 5.29, "least_direct_gap_at": "Γ", "numerical_error_eV": 0.06, "quasiparticle_weight_at_valence_top": 0.78, "quasiparticle_weight_at_conduction_bottom": 0.83, "gap_between_the_same_states_in_r²SCAN_eV": 3.13, "gap_between_the_same_states_with_bare_exchange_eV": 10.6, "band_gap_with_spin_orbit_eV": 4.89, "least_direct_gap_with_spin_orbit_eV": 5.28}, "structure": {"cell": {"a": 12.953, "b": 5.329, "c": 5.065}, "sites": [["Ga", "4b", 0.1195, 0.1704, 0], ["Ga", "4b", 0.2441, 0.681, 0.0185], ["Sn", "2a", 0, 0.6689, 0.3467], ["O", "2a", 0, 0.329, 0.1061], ["O", "4b", 0.1188, 0.8344, 0.0965], ["O", "4b", 0.1425, 0.1784, 0.651], ["O", "4b", 0.2253, 0.3591, 0.1608]], "relaxed_in": "r²SCAN", "starting_structure": "a calculated one from the Alexandria database"}, "ground_state": {"method": "r²SCAN", "program": "dft", "energy_above_hull_meV_per_atom": 95, "band_gap_eV": 3.13, "band_gap_with_spin_orbit_eV": 3.12, "magnetic_order": "none"}, "notes_on_the_results": {"notes": ["On 18 k-points, with the screening and the empty bands cut off at 100 eV, G₀W₀'s gap is an unconverged 4.71 eV. Extrapolating the mesh, from 8 and 18 points, changes that by −0.01 eV. Extrapolating the basis, by runs with harder PAW files and cutoffs of up to 260 eV on a coarser mesh, and by a remainder that is fitted to higher cutoffs in small cells, changes it by +0.19 eV. The numerical error is about ±0.06 eV, mostly from the basis.", "Spin–orbit coupling changes r²SCAN's gap by under 0.02 eV."]}, "run_times": {"this_property": ["G₀W₀@r²SCAN quasiparticle energies with their ground state, 3 runs (24 atoms): from 38 s (4 k-points, 902 bands, 100 eV screening cutoff) to 1.7 min (4 k-points, 1,002 bands, 105 eV screening cutoff) on 4 vCPUs (AMD EPYC), summing to 3.6 min.", "G₀W₀@r²SCAN quasiparticle energies with their ground state, 2 runs (24 atoms): 43 s (4 k-points, 1,831 bands, 165 eV screening cutoff) and 52 s (18 k-points, 902 bands, 100 eV screening cutoff) on 16 vCPUs (AMD EPYC).", "G₀W₀@r²SCAN quasiparticle energies with their ground state (24 atoms, 4 k-points, 3,476 bands, 260 eV screening cutoff): 2.1 min on 60 vCPUs (AMD EPYC).", "r²SCAN single point with band energies, 2 runs (24 atoms, 36 k-points): 16 s (bands at 7 k-points) and 23 s (bands at 1 k-point) on 4 vCPUs (Intel Xeon 6975P-C).", "r²SCAN+SOC single point with band energies (24 atoms, 36 k-points, with a search for the band edges over many further k-points): 21 s on 16 vCPUs (AMD EPYC).", "Together these used 2.9 vCPU-hours."]}}